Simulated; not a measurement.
{"formula": "LiBaF3", "space_group": "Pm-3m", "property": "the electronic and static permittivities, Born charges and optical vibrations at Γ", "method": {"name": "the dielectric response, starting from the crystal as relaxed in PBE+D3", "program": "our DFT code", "run_in": "PBE+D3", "as_run": ["Our DFT code calculated the response to a field and the vibrations at Γ by perturbation theory in PBE+D3, for the relaxed crystal."], "by_quantity": ["birefringence: PBE+D3, of the electrons alone, at long wavelengths; in size", "refractive index: PBE+D3, of the electrons alone, at long wavelengths"], "in_general": "Perturbation theory gives the electronic permittivity and, except in most magnets, the Born charges. Where it can't take the ground state's functional, another stands in. Harmonic vibrations give the ions' part. Against measurements, r²SCAN's electronic permittivity was typically 5% off (HSE06's 2%), at worst 31% high or 66% low, and the top frequency 3%. Across 120 crystals, r²SCAN's static permittivity was typically 4% off below 20, and 21% above. Our DFT code gives the electrons' response and force constants. A repeat uses VASP. Our own scripts take slopes where runs give only forces or Berry phases, impose symmetry and sum rules, find the modes, and apply Gonze and Lee's formulas."}, "notes": ["Our DFT code calculated the response to a field and the vibrations at Γ by perturbation theory in PBE+D3, for the relaxed crystal."], "structure": {"cell": {"a": 3.997}, "sites": [["Li", "1a", 0, 0, 0], ["Ba", "1b", 0.5, 0.5, 0.5], ["F", "3d", 0.5, 0, 0]], "relaxed_in": "PBE+D3", "starting_structure": "a calculated one from the Materials Project"}, "values": {"electronic_permittivity": 2.62, "static_permittivity": 15.9, "refractive_index": 1.618, "birefringence": 0, "lowest_optical_vibration_at_Γ_in_cm⁻¹": 123, "highest_vibration_at_Γ_without_the_longitudinal_shift_in_cm⁻¹": 366, "highest_vibration_at_Γ_with_the_longitudinal_shift_in_cm⁻¹": 485}, "notes_on_the_results": {"notes": ["Electronic permittivity ε∞, with the ions held: 2.62. Well below the gap and above the vibrations, the mean gives a refractive index of 1.618.", "Born charges in e, as means over directions: Li +1.05, Ba +2.76, F −1.27 (principal values −1.38, −1.38 and −1.04).", "Static permittivity, with the ions free and the cell held: 15.9. Of the 13.3 that the ions add to the mean, 11.9 comes from the vibration at 123 cm⁻¹ (kinetic energy 66% F and 31% Ba) and 1.30 from that at 366 cm⁻¹ (92% Li). The polar vibrations' mean frequency, weighted by what each adds and taken over inverse squares, is 129 cm⁻¹.", "Optical vibrations at Γ, without the longitudinal shift, in cm⁻¹: 123* (×3), 181 (×3), 319* (×3), 366* (×3). Those marked * are infrared-active. The lowest one's kinetic energy is 66% F and 31% Ba, and the highest one's 92% Li. With the field that a long polar wave brings, the highest frequency in any direction is 485 cm⁻¹, and that vibration's kinetic energy is 67% Li and 30% F."]}, "run_times": {"this_calculation": ["Our DFT code, PBE+D3 DFPT Γ-point phonons, permittivity and Born charges with their ground state (5 atoms, 128 k-points): 7 s on 4 vCPUs (AMD EPYC)."]}}